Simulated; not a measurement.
{"formula": "TlVO2(SO4)·3H2O", "space_group": "P2_1", "property": "large polarons", "method": {"name": "r²SCAN, by Fröhlich's model and Feynman's solution of it, from the band masses, the Born charges and the vibrations at Γ", "program": "dft", "known_error": "In our tests on six simple semiconductors and halides, the electrons' coupling lay within 20% of the value that follows from measurements in five (listed by Devreese, arXiv:cond-mat/0004497) and was half of it in CuCl (whose measured phonon we took from memory), and holes, edges of d or f bands and compounds of Pb, Bi or Po weren't tested."}, "notes": ["Spin–orbit coupling is left out. Where an edge is made of the levels of Tl, other than s levels, it can change that carrier's mass severalfold, and the other values change with the mass.", "Masses are in electron masses, at the polar phonons' energy from each band edge, and α is the Fröhlich coupling. The model leaves out short-range forces, which can trap a carrier whatever its α.", "Here k is in the reciprocal vectors of the cell that is given.", "The remaining notes are on the crystal's structure and ground state.", "In our tests on thirteen oxides of pentavalent V, the gap in r²SCAN was from 13% narrower than the measured one to 30% wider, and more often wider."], "structure": {"cell": {"a": 6.212, "b": 9.797, "c": 6.703, "beta": 107.99}, "sites": [["Tl", "2a", 0.1794, -0.0034, 0.1784], ["V", "2a", 0.123, 0.3418, 0.3765], ["H", "2a", 0.0266, 0.1083, 0.6489], ["H", "2a", 0.1906, 0.613, 0.2675], ["H", "2a", 0.2794, 0.5499, 0.6921], ["H", "2a", 0.3252, 0.4161, 0.8177], ["H", "2a", 0.3897, 0.6881, 0.076], ["H", "2a", 0.4694, 0.1968, 0.6903], ["S", "2a", 0.4141, 0.847, 0.7346], ["O", "2a", 0.0449, 0.2895, 0.137], ["O", "2a", 0.0681, 0.5538, 0.2881], ["O", "2a", 0.1821, 0.2006, 0.5164], ["O", "2a", 0.1787, 0.8725, 0.5882], ["O", "2a", 0.2258, 0.4559, 0.6887], ["O", "2a", 0.3777, 0.7097, 0.2134], ["O", "2a", 0.4402, 0.3886, 0.3977], ["O", "2a", 0.4419, 0.7019, 0.7885], ["O", "2a", 0.4609, 0.9341, 0.9186]], "relaxed_in": "r²SCAN", "starting_structure": "a calculated one from the Materials Project"}, "values": {"electron_frohlich_coupling": 12.6, "electron_polaron_binding_meV": null, "electron_polaron_mass_m_e": null, "hole_frohlich_coupling": 12.8, "hole_polaron_binding_meV": null, "hole_polaron_mass_m_e": null, "mean_longitudinal_polar_phonon_meV": 41}, "ground_state": {"method": "r²SCAN", "program": "dft", "energy_above_hull_meV_per_atom": 1, "magnetic_order": "none"}, "notes_on_the_results": {"notes": ["ε∞ is 3.00 and ε₀ is 8.64, and 1/ε∞ − 1/ε₀, as a mean over directions, is 0.217. The longitudinal polar modes that screen most lie between 8 and 143 meV. One mean stands for them only roughly.", "Electrons, at the zone-boundary point k = (0.5, 0, 0): the conductivity mass is 5.3, and α uses ⟨√m⟩² = 6.9. Summed over the polar modes, α is 12.56, and with a mean phonon of 38 meV the length √(ħ/2mω) is 3.8 Å. The polaron is bound by 753 meV, and its mass is 2800. With the band's anisotropy, the coupling adds to the polaron's mass, to first order, as α = 16.49 would in a round band. By direction and band, the masses run from about 2.2 to 24 or more, so one mass stands for them only roughly. The polaron's binding and mass count as no value, since so strongly coupled a carrier may well trap itself and hop, which a large polaron's model doesn't describe.", "Holes, at the zone-boundary point k = (0, 0, 0.5): the conductivity mass is 7.2, and α uses ⟨√m⟩² = 7.8. Summed over the polar modes, α is 12.77, and with a mean phonon of 41 meV the length √(ħ/2mω) is 3.4 Å. The polaron is bound by 832 meV, and its mass is 4400. With the band's anisotropy, the coupling adds to the polaron's mass, to first order, as α = 17.51 would in a round band. By direction and band, the masses run from about 2.4 to 24 or more, so one mass stands for them only roughly. The polaron's binding and mass count as no value, since so strongly coupled a carrier may well trap itself and hop, which a large polaron's model doesn't describe. Many carriers would lie further from the edge than the band was followed, so the conductivity mass and the polaron's mass are rough.", "Each band within 0.12 eV of an edge is calculated out to 0.4 Å⁻¹ from it, and interpolated smoothly between the calculated directions. The conductivity mass is from the carriers' mean squared speed in those bands, by Boltzmann's weights. Their kT is set to two fifths of the phonons' energy, so that a parabolic band's current would be carried at that energy.", "For the coupling and the range of masses, a band is taken as a parabola in each direction, which understates α and the polaron's mass where it flattens further out. Where it doesn't reach the phonons' energy, the parabola is fitted where it comes nearest to that, and is rough. In the coupling, a split-off band counts by its Boltzmann factor at 300 K, or is left out if it's over 0.04 eV away and flat in some direction. A polaron's mass is the conductivity mass times the factor that Feynman's whole solution gives for the ellipsoid that best fits its band."]}, "run_times": {"this_property": ["r²SCAN DFPT Γ-point phonons, permittivity and Born charges with their ground state (36 atoms, 24 k-points, further k-points of its own for the field's response): 3.7 min on 16 vCPUs (Intel Xeon).", "r²SCAN single point with band energies, 2 runs (36 atoms, 24 k-points, bands at 105 k-points): 40 to 50 s each on 16 vCPUs (Intel Xeon).", "Together these used 83 vCPU-minutes."]}}